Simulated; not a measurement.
{"title": "HF breaking the Si–O back bond of (*O)₂(*S)SiF, with a second HF as the proton's relay, on α-cristobalite SiO₂(101) with 4.9 single silanols per nm²", "sort": "cleavage of a back bond", "process": "chemical etching, by neutral molecules or atoms in a vacuum, with no ions, light or solvent", "equation": "(*O)₂(*S)SiF + HF(g) + HF(g) → (*O)(*S)SiF₂ + *OH + HF(g)", "notation": "A star marks an atom that is bound to the rest of the solid, a dot a dangling bond, and (g) one molecule or atom in the gas.", "surface": "α-cristobalite SiO₂(101) with 4.9 single silanols per nm². S took the place of one of the O atoms that bind the reacting atom to the solid. On the reacting Si atom, F took the place of OH.", "molecules": ["HF, hydrogen fluoride"], "series": [{"series": "A molecule breaks one of a surface atom's bonds (the etchant: HF; the surface: α-cristobalite SiO₂(101) with 4.9 single silanols per nm²; the site: 1; the bond: to *O (a back bond); the atom's end groups: F; the atom's bonds to the solid: 3; the atom's replaced neighbours: 1 S)", "what_changes": "the proton's relay", "here": "HF"}, {"series": "A molecule breaks one of a surface atom's bonds (the etchant: HF; the proton's relay: HF; the surface: α-cristobalite SiO₂(101) with 4.9 single silanols per nm²; the site: 1; the atom's end groups: F; the atom's bonds to the solid: 3; the atom's replaced neighbours: 1 S; the kind of bond: one to the solid)", "what_changes": "the bond", "here": "to *O (a back bond)"}, {"series": "A molecule breaks one of a surface atom's bonds (the etchant: HF; the proton's relay: HF; the surface: α-cristobalite SiO₂(101) with 4.9 single silanols per nm²; the site: 1; the atom's end groups: F; the atom's bonds to the solid: 3; the kind of bond: one to the solid)", "what_changes": "the atom's replaced neighbours, and where an atom has unlike bonds the one that breaks", "here": "1 S, bond to *O (a back bond)"}], "method": {"slab": "The slab was cut from the bulk crystal, with two sheets of tetrahedra. Its lowest layers are held at the bulk's places, and their cut bonds are capped with H. Its top was annealed with the learned potential PET-MAD-S 1.6, and r²SCAN+rVV10 then chose among several forms. For this record DFT relaxed all but the 40 held atoms of the slab's 111 (Si₃₂H₁₅SO₆₂F), in a periodic cell of 12.86 by 12.86 Å at 99° (1.63 nm²) that is 25 Å high.", "dft": "Plane-wave PAW DFT, with a cutoff of 570 eV (around which the plane waves fade out), the Γ point alone, Gaussian smearing of 0.01 eV and a dipole correction. Each gas is one molecule in a box, at the same cutoff. Structures were converged on r²SCAN+rVV10's own forces, to 0.03 eV/Å unless a doubt says otherwise, by our optimiser, in which a learned potential only chooses the next point. Each energy is then a single point with a search for lower electronic states, magnetic ones included. The values in HSE06-D3(BJ), rev-vdW-DF2, RPBE and ωB97M-V are such single points on r²SCAN+rVV10's structures, and not those methods' own minima or saddles. RPBE has no dispersion term, so can put a state that dispersion binds, as it does a large adsorbed molecule, far too high.", "search": "Paths were searched with the potential PET-MAD (PET-MAD-S 1.6, learned from r²SCAN without spin), with D3(BJ) added. From 2 choices of reacting atoms it relaxed 169 poses with the bonds half made, tried to climb from 19 of them to saddles, and drove the bonds from 16 other starts, and found 26 paths, repeats included. 5 of the lowest paths were then tried in DFT. The record gives one that runs downhill from the gas if there is one, and otherwise the lowest, preferring those without side reactions. Each saddle has a negative curvature in DFT, and was followed down on both sides. A lower path, or another reaction altogether, may exist. Any barrier between the gas and the path's start wasn't searched for in DFT. Beside those counts, a second search from 31 new starts, with another learned potential, offered DFT two further paths. The path that is given came from it. The lowest product was also sought by a second search, from new starts. Adsorbed forms were then sought again, by 236 relaxations on PET-MAD, this time also keeping those in which a proton passes to a base. DFT relaxed none of the new forms.", "clusters": "A value “on a cluster” is the slab's in ωB97M-V, plus the named method's less ωB97M-V's on H7F3O2SSi2, which is cut from each structure around the reacting atoms, with H on its 5 cut bonds. A gas is its own cluster. Those runs are the DFT code's, all-electron and scalar-relativistic, with the functionals in x2c-TZVPPall with added diffuse functions, and with no counterpoise correction. CCSD(T) is on restricted Hartree–Fock orbitals, with a frozen core and frozen natural orbitals, in x2c-TZVPPall, and MP2 adds the step to x2c-QZVPPall with diffuse functions, without extrapolating. Whatever the cluster leaves out, such as most of a molecule's binding by dispersion, stays the hybrid's. As a test of the cut, the change from r²SCAN+rVV10 to ωB97M-V in the barrier differs by 0.12 eV between cluster and slab, or 7% of that value. The lowest product has a cluster of its own, around its reacting atoms and any other changed bonds, which is cut from the surface before the step too. No test of that cut is given.", "zero_point_terms": "They are harmonic, from the vibrations of 10 atoms at and around the reacting bonds, with all the others held.", "warnings": "The optimiser's points go through the program's interface for dynamics, which can warn of a trajectory's energy whenever the search jumps to an unrelated structure. A real change of electronic state at a given structure shows against its single point, and is then listed as a doubt."}, "known_errors": ["Where 17 saddles from the same search were set against experiments, mostly for small molecules on silicon and metals, r²SCAN+rVV10's energy from the gas was off by 0.38 eV on average (70% of their mean size), and too low in 16. Against seven measured activation energies of eliminations from silanes, halodisilanes and germanes in the gas, r²SCAN+rVV10 with zero-point terms was off by 0.18 eV on average (8%), and missed our mark on the changes between like reactions (0.28 eV off, or about 100% of their mean size). On those molecules ωB97M-V (7%) and CCSD(T) (5%) met our marks. The highest step of one atom's removal didn't predict the measured activation energies of eight whole etches of Si and SiO₂, and missed our mark. Three of those, all by halogens or their atoms, had a stage for which no path to a stable product was found, and the other five were off by 0.8 eV on average (about 80%).", "In a random 44 steps with a whole barrier, a harder search from another seed moved that by a mean 0.04 eV (3%), and lowered no highest saddle by over 0.05 eV, but in two it found only a barrier 0.3 or 0.5 eV (5 or 48%) higher. Of eight with a partial or stray path, it lowered one by 1.05 eV (75% of those barriers' mean). Of 11 with no barrier, it gave a saddle in one. ", "Energies are electronic ones, extrapolated to no smearing, with no zero-point, thermal or entropy terms and no spin–orbit coupling. They hold for this slab and coverage, and the slab's size wasn't varied for this case.", "A lower adsorbed form may still lie nearby. "], "doubts": ["Some of these results are doubtful; see the notes after them."], "reacting_bonds": {"mechanism_searched": "The reacting Si atom gains F, and the O atom from which it parts gains H. The proton goes by way of a second HF, which takes it and gives up one of its own.", "site_and_mechanism": "by a relay", "bonds_to_form": ["Si81–F112", "F114–H113", "O78–H115"], "bonds_to_break": ["F112–H113", "F114–H115", "Si81–O78"]}, "outcome": "One saddle was found on the path.", "values": [{"quantity": "barrier", "definition": "The energy of the saddle less that of the adsorbed complex. The path itself starts 0.75 eV above the latter, and no barrier between those two was calculated.", "eV": {"r²SCAN+rVV10": 1.64, "CCSD(T) on a cluster": 1.87, "HSE06-D3(BJ)": 1.82, "rev-vdW-DF2": 1.65, "RPBE": 1.86, "ωB97M-V": 1.73}, "agreement": "The slab's 4 methods with dispersion span 0.18 eV, or 11% of r²SCAN+rVV10's value.", "zero_point_term_to_add_eV": {"r²SCAN+rVV10": -0.07}}, {"quantity": "saddle's energy from the gas", "definition": "The energy of the saddle less that of the reactants apart. It's negative where the saddle lies below the gas's level.", "eV": {"r²SCAN+rVV10": 0.28, "CCSD(T) on a cluster": 0.71, "HSE06-D3(BJ)": 0.58, "rev-vdW-DF2": 0.41, "RPBE": 1.2, "ωB97M-V": 0.54}, "agreement": "The slab's 4 methods with dispersion agree on the sign, and span 0.30 eV, or 107% of r²SCAN+rVV10's value. RPBE, without dispersion, has the same sign as r²SCAN+rVV10.", "zero_point_term_to_add_eV": {"r²SCAN+rVV10": 0.1}}, {"quantity": "reverse barrier", "definition": "The energy of the saddle less that of the path's end.", "eV": {"r²SCAN+rVV10": 0.84, "CCSD(T) on a cluster": 1.05, "HSE06-D3(BJ)": 0.93, "rev-vdW-DF2": 0.81, "RPBE": 1.07, "ωB97M-V": 0.96}, "agreement": "The slab's 4 methods with dispersion span 0.15 eV, or 18% of r²SCAN+rVV10's value.", "zero_point_term_to_add_eV": {"r²SCAN+rVV10": -0.08}}, {"quantity": "adsorption energy", "definition": "The energy of the adsorbed complex less that of the reactants apart. It's negative where the gas binds, before it reacts. Only places near the reacting sites were searched.", "eV": {"r²SCAN+rVV10": -1.36, "CCSD(T) on a cluster": -1.16, "HSE06-D3(BJ)": -1.24, "rev-vdW-DF2": -1.24, "RPBE": -0.67, "ωB97M-V": -1.19}, "agreement": "The slab's 4 methods with dispersion agree on the sign, and span 0.17 eV, or 13% of r²SCAN+rVV10's value. RPBE, without dispersion, has the same sign as r²SCAN+rVV10.", "zero_point_term_to_add_eV": {"r²SCAN+rVV10": 0.17}}, {"quantity": "reaction energy", "definition": "The energy of the products apart less that of the reactants apart. It's negative where the step releases energy. The surface after was relaxed from this path's end, and may not be in its lowest form.", "eV": {"r²SCAN+rVV10": 0.09, "CCSD(T) on a cluster": 0.21, "HSE06-D3(BJ)": 0.24, "rev-vdW-DF2": 0.19, "RPBE": 0.46, "ωB97M-V": 0.15}, "agreement": "The slab's 4 methods with dispersion agree on the sign, and span 0.15 eV. RPBE, without dispersion, has the same sign as r²SCAN+rVV10.", "zero_point_term_to_add_eV": {"r²SCAN+rVV10": 0.09}}, {"quantity": "reaction energy to the lowest product found", "definition": "The same equation's energy, to the lowest product of a separate search over sites and conformers, which a learned potential proposed and DFT relaxed. No path to that product was calculated. This case's series take this value. Its route or site: by a relay. In it O57 is bonded to H115 and Si53; Si81 is bonded to F111, O78, F112 and S85; F112 is bonded to Si81; H115 is bonded to O57.", "eV": {"r²SCAN+rVV10": -0.34, "CCSD(T) on a cluster": -0.23, "HSE06-D3(BJ)": -0.22, "rev-vdW-DF2": -0.26, "RPBE": -0.03, "ωB97M-V": -0.29}, "agreement": "The slab's 4 methods with dispersion agree on the sign, and span 0.12 eV, or 35% of r²SCAN+rVV10's value."}, {"quantity": "reaction energy before anything leaves", "definition": "The energy of the path's end less that of the reactants apart.", "eV": {"r²SCAN+rVV10": -0.56, "CCSD(T) on a cluster": -0.34, "HSE06-D3(BJ)": -0.35, "rev-vdW-DF2": -0.4, "RPBE": 0.13, "ωB97M-V": -0.41}, "agreement": "The slab's 4 methods with dispersion agree on the sign, and span 0.21 eV, or 38% of r²SCAN+rVV10's value. RPBE, without dispersion, has the opposite sign to r²SCAN+rVV10.", "zero_point_term_to_add_eV": {"r²SCAN+rVV10": 0.18}}, {"quantity": "desorption energy of what leaves", "definition": "The energy of the products apart less that of the path's end. It includes the surface's relaxation afterwards, and no barrier to it was searched for. In r²SCAN+rVV10 its surface after the step lies 0.43 eV above the lowest product found, so a better way to the gas may need up to that much less.", "eV": {"r²SCAN+rVV10": 0.65, "CCSD(T) on a cluster": 0.55, "HSE06-D3(BJ)": 0.6, "rev-vdW-DF2": 0.59, "RPBE": 0.33, "ωB97M-V": 0.56}, "agreement": "The slab's 4 methods with dispersion agree on the sign, and span 0.09 eV, or 14% of r²SCAN+rVV10's value. RPBE, without dispersion, has the same sign as r²SCAN+rVV10.", "zero_point_term_to_add_eV": {"r²SCAN+rVV10": -0.09}}], "rate_constants": {"about": "log₁₀ of rates in s⁻¹ over one saddle at one site, by harmonic transition-state theory. Each takes its method's energies, and r²SCAN+rVV10's quantum vibrations of the atoms that the zero-point terms cover, with those under 50 cm⁻¹ raised to that. The spread is that of the methods with dispersion. It isn't the whole error, since tunnelling, other paths, anharmonic motion and the other atoms' entropy are left out. None is given where a barrier is too low for the theory, or from a molecule that the method binds by under 3kT. They haven't been checked against measurements, and aren't rates of growth or etching.", "tables": [{"of": "From the adsorbed complex over the saddle. The molecule can desorb instead, so this doesn't rank gases by how readily they react.", "rates": [{"celsius": 25, "log10_per_second": {"r²SCAN+rVV10": -14.4, "CCSD(T) on a cluster": -18.4, "HSE06-D3(BJ)": -17.5, "rev-vdW-DF2": -14.7, "RPBE": -18.3, "ωB97M-V": -16.0}, "spread_in_decades": 4.0}, {"celsius": 250, "log10_per_second": {"r²SCAN+rVV10": -3.2, "CCSD(T) on a cluster": -5.5, "HSE06-D3(BJ)": -5.0, "rev-vdW-DF2": -3.4, "RPBE": -5.4, "ωB97M-V": -4.1}, "spread_in_decades": 2.3}, {"celsius": 600, "log10_per_second": {"r²SCAN+rVV10": 2.7, "CCSD(T) on a cluster": 1.3, "HSE06-D3(BJ)": 1.6, "rev-vdW-DF2": 2.6, "RPBE": 1.4, "ωB97M-V": 2.1}, "spread_in_decades": 1.4}]}, {"of": "Backwards from the path's end over the saddle. The molecule can desorb instead, so this doesn't rank gases by how readily they react.", "rates": [{"celsius": 25, "log10_per_second": {"r²SCAN+rVV10": -0.5, "CCSD(T) on a cluster": -4.2, "HSE06-D3(BJ)": -2.1, "rev-vdW-DF2": -0.1, "RPBE": -4.4, "ωB97M-V": -2.6}, "spread_in_decades": 4.1}, {"celsius": 250, "log10_per_second": {"r²SCAN+rVV10": 4.8, "CCSD(T) on a cluster": 2.7, "HSE06-D3(BJ)": 3.9, "rev-vdW-DF2": 5.0, "RPBE": 2.5, "ωB97M-V": 3.6}, "spread_in_decades": 2.3}, {"celsius": 600, "log10_per_second": {"r²SCAN+rVV10": 7.5, "CCSD(T) on a cluster": 6.2, "HSE06-D3(BJ)": 7.0, "rev-vdW-DF2": 7.7, "RPBE": 6.2, "ωB97M-V": 6.8}, "spread_in_decades": 1.5}]}]}, "states": {"about": "All of these are r²SCAN+rVV10's, unless a key names another method. An atom's number is its place in the cell, and a bonded neighbour is any atom within about 1.3 times the sum of the covalent radii, which at a saddle can be a mere contact. Energies count from the surface before the step, with any arriving gas far away. An imaginary wavenumber is from DFT's curvature along a direction that the optimiser's model gave, so its size is a lower limit. Stiff vibrations are the harmonic ones above 1300 cm⁻¹, of the atoms around the reacting bonds alone. A slab's gap and edges are those of the whole thin slab at its k-points, surface states and underside included, so they aren't the material's own. Where a molecule has no bound empty level, its LUMO is a state of its box. The dipole is the whole cell's, and is positive where its positive end is on top.", "in_order": [{"state": "the surface before the step", "is": "a minimum", "lengths_Å": {"Si81–O78": 1.61}, "bonded_neighbours_Å": {"O78": "Si81 1.61, Si54 1.62", "Si81": "F111 1.59, O78 1.61, O57 1.61, S85 2.09"}, "bader_charges_e": {"O78": -1.69, "Si81": 3.25}, "gap_eV": {"r²SCAN+rVV10": 5.66, "HSE06-D3(BJ)": 6.43}, "band_edges_from_the_vacuum_eV": {"r²SCAN+rVV10": {"highest_filled": -7.24, "lowest_empty": -1.57}, "HSE06-D3(BJ)": {"highest_filled": -7.82, "lowest_empty": -1.4}}, "dipole_e_Å": -0.12, "angles_deg": {"Si81–O78–Si54": 138}}, {"state": "the first arriving gas", "is": "a molecule of HF", "lengths_Å": {"F112–H113": 0.92}, "stiff_vibrations_per_cm": [4095], "bonded_neighbours_Å": {"F112": "H113 0.92", "H113": "F112 0.92"}, "bader_charges_e": {"F112": -0.72, "H113": 0.72}, "homo_lumo_gap_eV": {"r²SCAN+rVV10": 9.73, "HSE06-D3(BJ)": 10.74}}, {"state": "the second arriving gas", "is": "a molecule of HF", "lengths_Å": {"F114–H115": 0.92}, "stiff_vibrations_per_cm": [4095], "bonded_neighbours_Å": {"F114": "H115 0.92", "H115": "F114 0.92"}, "bader_charges_e": {"F114": -0.72, "H115": 0.72}, "homo_lumo_gap_eV": {"r²SCAN+rVV10": 9.73, "HSE06-D3(BJ)": 10.74}}, {"state": "the adsorbed complex", "is": "a minimum off the path, the lowest that was found with the gas whole, which may lie at another site", "energy_eV": -1.36, "lengths_Å": {"F114–H113": 3.43, "F112–H113": 0.97, "F114–H115": 0.96, "H113–O98": 1.52, "H115–O97": 1.6}, "stiff_vibrations_per_cm": [3077, 3274], "bonded_neighbours_Å": {"O97": "H101 0.97, Si73 1.65", "O98": "H102 0.98, Si74 1.64", "F112": "H113 0.97", "H113": "F112 0.97", "F114": "H115 0.96", "H115": "F114 0.96"}, "bader_charges_e": {"O97": -1.44, "O98": -1.47, "F112": -0.77, "H113": 0.74, "F114": -0.77, "H115": 0.75, "sum over the atoms from the gas": -0.06}, "gap_eV": {"r²SCAN+rVV10": 5.62, "HSE06-D3(BJ)": 6.43}, "dipole_e_Å": -0.42}, {"state": "the path's start", "is": "a minimum", "energy_eV": -0.61, "lengths_Å": {"Si81–F112": 3.84, "F114–H113": 1.78, "O78–H115": 1.65, "F112–H113": 0.93, "F114–H115": 0.96, "Si81–O78": 1.64}}, {"state": "the saddle", "is": "a saddle", "energy_eV": 0.28, "lengths_Å": {"Si81–F112": 1.99, "F114–H113": 1.16, "O78–H115": 1.09, "F112–H113": 1.11, "F114–H115": 1.31, "Si81–O78": 1.73}, "angles_deg": {"H113–F112–Si81": 109, "O78–Si81–F112": 84, "F112–H113–F114": 159, "H115–F114–H113": 83, "F114–H115–O78": 166, "Si81–O78–H115": 108}, "imaginary_wavenumber_per_cm": 328, "stiff_vibrations_per_cm": [1449, 1734, 2127], "bonded_neighbours_Å": {"O78": "H115 1.09, Si54 1.71, Si81 1.73", "Si81": "F111 1.61, F112 1.99, O57 1.65, O78 1.73, S85 2.11", "F112": "H113 1.11, Si81 1.99", "H113": "F112 1.11, F114 1.16", "F114": "H113 1.16", "H115": "O78 1.09"}, "bader_charges_e": {"O78": -1.59, "Si81": 3.24, "F112": -0.8, "H113": 0.73, "F114": -0.75, "H115": 0.68}, "gap_eV": {"r²SCAN+rVV10": 5.56, "HSE06-D3(BJ)": 6.33}, "dipole_e_Å": -0.15}, {"state": "the path's end", "is": "a minimum", "energy_eV": -0.56, "lengths_Å": {"Si81–F112": 1.58, "F114–H113": 0.96, "O78–H115": 0.96, "F112–H113": 2.46, "F114–H115": 4.32, "Si81–O78": 2.63}, "stiff_vibrations_per_cm": [3310, 3758], "bonded_neighbours_Å": {"O78": "H115 0.96, Si54 1.62", "Si81": "F112 1.58, F111 1.61, O57 1.62, S85 2.10", "F112": "Si81 1.58", "H113": "F114 0.96", "F114": "H113 0.96", "H115": "O78 0.96"}, "bader_charges_e": {"O78": -1.47, "Si81": 3.25, "F112": -0.86, "H113": 0.74, "F114": -0.77, "H115": 0.63}, "gap_eV": {"r²SCAN+rVV10": 5.6, "HSE06-D3(BJ)": 6.39}, "dipole_e_Å": -0.34}, {"state": "the surface after the step", "is": "a minimum", "lengths_Å": {"Si81–F112": 1.58, "O78–H115": 0.96, "Si81–O78": 2.66}, "stiff_vibrations_per_cm": [3761], "bonded_neighbours_Å": {"O78": "H115 0.96, Si54 1.62", "Si81": "F112 1.58, F111 1.61, O57 1.62, S85 2.10", "F112": "Si81 1.58", "H115": "O78 0.96"}, "bader_charges_e": {"O78": -1.46, "Si81": 3.25, "F112": -0.86, "H115": 0.63}, "gap_eV": {"r²SCAN+rVV10": 5.65, "HSE06-D3(BJ)": 6.42}, "band_edges_from_the_vacuum_eV": {"r²SCAN+rVV10": {"highest_filled": -7.25, "lowest_empty": -1.6}, "HSE06-D3(BJ)": {"highest_filled": -7.85, "lowest_empty": -1.42}}, "dipole_e_Å": -0.14}, {"state": "the leaving gas", "is": "a molecule of HF", "lengths_Å": {"F114–H113": 0.92}, "stiff_vibrations_per_cm": [4092], "bonded_neighbours_Å": {"H113": "F114 0.92", "F114": "H113 0.92"}, "bader_charges_e": {"H113": 0.72, "F114": -0.72}, "homo_lumo_gap_eV": {"r²SCAN+rVV10": 9.74, "HSE06-D3(BJ)": 10.74}}]}, "structures": {"about": "Positions in Å of the reacting groups and the atoms that hold them, with the vacuum along +z. The minima and saddles are r²SCAN+rVV10's. The slab is periodic in its plane, so two bonded atoms may be printed a cell apart.", "the path's start": "Si54 4.54 0.36 11.30; O57 7.34 -1.54 11.52; O78 5.69 0.26 12.48; Si81 7.05 -0.60 12.78; S85 8.54 0.64 13.51; F111 6.65 -1.56 14.00; F112 7.09 0.00 16.57; H113 6.38 0.33 16.07; F114 5.10 0.83 14.95; H115 5.22 0.58 14.04", "the saddle": "Si54 4.57 0.37 11.32; O57 7.42 -1.35 11.56; O78 5.76 0.29 12.54; Si81 7.08 -0.71 13.05; S85 8.68 0.56 13.55; F111 6.74 -2.14 13.72; F112 6.50 -0.23 14.88; H113 6.04 0.78 14.86; F114 5.49 1.71 14.43; H115 5.58 1.04 13.31", "the path's end": "Si54 4.70 0.56 11.35; O57 7.50 -1.61 11.89; O78 5.98 0.87 12.29; Si81 7.50 -0.98 13.38; S85 8.63 0.77 13.65; F111 8.15 -2.08 14.36; F112 6.05 -0.99 14.00; H113 3.80 -0.54 14.89; F114 4.00 0.20 15.46; H115 6.46 1.70 12.24"}, "notes_on_the_results": {"doubts": ["The path's start lies 0.75 eV above the adsorbed complex. No path up to it was converged, so a higher saddle may lie there."]}, "run_times": ["relaxations with the learned potential PET-MAD and D3(BJ) (111 atoms): 95 s on 8 vCPUs (AMD EPYC).", "r²SCAN+rVV10 relaxation, with the learned potential PET-MAD choosing the steps, 14 runs (111 to 115 atoms): 36 to 259 s each on 16 vCPUs (AMD EPYC, AMD EPYC 9755, Intel Xeon).", "r²SCAN+rVV10 single point, with a search for lower electronic states, 17 runs (111 to 115 atoms): 47 to 125 s each on 16 vCPUs (AMD EPYC, Intel Xeon).", "search for the lowest product with the learned potential PET-MAD and D3(BJ), 2 runs (113 to 115 atoms): 416 to 766 s each on 16 vCPUs (AMD EPYC).", "search for the step's paths with the learned potential PET-MAD and D3(BJ) (115 atoms): 2,546 s on 16 vCPUs (AMD EPYC).", "starts for a second search with the learned potential PET-MAD and D3(BJ) (115 atoms): 262 s on 8 vCPUs (Intel Xeon).", "searches for saddles and their ends with a learned potential, and not DFT (115 atoms): 104 s on one shared H100.", "single points on a second search's paths with the learned potential PET-MAD and D3(BJ) (115 atoms): 133 s on 4 vCPUs (Intel Xeon).", "r²SCAN+rVV10 relaxation of a molecule in the DFT code, with the learned potential PET-MAD choosing the steps, 2 runs (2 atoms): 11 to 21 s each on 8 vCPUs (AMD EPYC, AMD EPYC 9755).", "r²SCAN+rVV10 single point of a molecule in the DFT code, with a search for lower electronic states, 2 runs (2 atoms): 17 to 22 s each on 8 vCPUs (AMD EPYC, AMD EPYC 9755).", "r²SCAN+rVV10 search for saddles and their ends in the DFT code, with the learned potential PET-MAD choosing the steps (115 atoms): 1,687 s on 16 vCPUs (Intel Xeon).", "first guesses at the step's saddles with the learned potential PET-MAD and D3(BJ) (113 atoms): 261 s on 16 vCPUs (Intel Xeon).", "relaxations with a learned potential, and not DFT (113 atoms): 95 s on one shared H100.", "checks of the proposed structures with the learned potential PET-MAD and D3(BJ) (113 atoms): 23 s on 8 vCPUs (AMD EPYC).", "rev-vdW-DF2 single point, with a search for lower electronic states, 2 runs (111 to 113 atoms): 35 s each on 16 vCPUs (AMD EPYC).", "RPBE single point, with a search for lower electronic states, 2 runs (111 to 113 atoms): 24 to 31 s each on 16 vCPUs (AMD EPYC).", "HSE06-D3(BJ) single point, with a search for lower electronic states (113 atoms): 343 s on 16 vCPUs (AMD EPYC 9755).", "ωB97M-V single point, with a search for lower electronic states (113 atoms): 1,071 s on 16 vCPUs (Intel Xeon).", "rev-vdW-DF2 single point of a molecule in the DFT code, with a search for lower electronic states, 2 runs (2 atoms): 9 to 24 s each on 8 vCPUs (AMD EPYC, AMD EPYC 9755).", "RPBE single point of a molecule in the DFT code, with a search for lower electronic states, 2 runs (2 atoms): 6 to 11 s each on 8 vCPUs (AMD EPYC, AMD EPYC 9755).", "HSE06-D3(BJ) single point of a molecule in the DFT code, with a search for lower electronic states, 2 runs (2 atoms): 12 to 16 s each on 8 vCPUs (AMD EPYC, AMD EPYC 9755).", "ωB97M-V single point of a molecule in the DFT code, with a search for lower electronic states, 2 runs (2 atoms): 30 to 86 s each on 8 vCPUs (AMD EPYC, AMD EPYC 9755).", "HSE06-D3(BJ) single point, with a search for lower electronic states (111 atoms): 13 s on one H200.", "ωB97M-V single point, with a search for lower electronic states (111 atoms): 25 s on one H200.", "rev-vdW-DF2 single points on 4 structures in the DFT code, with a search for lower electronic states (115 atoms): 402 s on 16 vCPUs (Intel Xeon).", "RPBE single points on 4 structures in the DFT code, with a search for lower electronic states (115 atoms): 230 s on 16 vCPUs (AMD EPYC 9755).", "HSE06-D3(BJ) single points on 4 structures in the DFT code, with a search for lower electronic states (115 atoms): 1,179 s on 16 vCPUs (Intel Xeon).", "ωB97M-V single points on 4 structures in the DFT code, with a search for lower electronic states (115 atoms): 4,909 s on 16 vCPUs (AMD EPYC 9755).", "r²SCAN+rVV10 force constants by finite differences in the DFT code, 5 runs (111 to 115 atoms): 238 to 1,387 s each on 16 vCPUs (AMD EPYC, AMD EPYC 9755, Intel Xeon).", "r²SCAN+rVV10 force constants by finite differences in the DFT code, 2 runs (2 atoms): 25 to 46 s each on 8 vCPUs (AMD EPYC, AMD EPYC 9755).", "search for adsorbed complexes with the learned potential PET-MAD and D3(BJ), 2 runs (115 atoms): 1,145 to 1,257 s each on 16 vCPUs (AMD EPYC).", "single points of a molecule or a capped cluster in HSE06-D3(BJ), ωB97M-V, r²SCAN+rVV10, in a triple-zeta basis, in the DFT code, 9 runs (2 to 15 atoms): 3 to 26 s each on 8 vCPUs (AMD EPYC, AMD EPYC 9755, Intel Xeon).", "CCSD(T) of a molecule or a capped cluster in a triple-zeta basis, with MP2 in a quadruple-zeta one, in the DFT code, 7 runs (11 to 15 atoms): 34 to 89 s each on 16 vCPUs (AMD EPYC, AMD EPYC 9755, Intel Xeon).", "CCSD(T) of a molecule or a capped cluster in a triple-zeta basis, with MP2 in a quadruple-zeta one, in the DFT code, 2 runs (2 atoms): 4 to 7 s each on 8 vCPUs (AMD EPYC, Intel Xeon)."]}